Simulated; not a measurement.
{"subject": "Segregation of O as an interstitial to the coincidence interface of Si-terminated CoSi2(111) with β-Si3N4(0001)", "series": ["Guests as interstitials at the coincidence interface of Si-terminated CoSi2(111) with β-Si3N4(0001), in which the guest changes", "O as an interstitial at the interfaces of CoSi2 (fluorite), in which the other material or the faces that meet changes"], "method": "Plane-wave PAW r²SCAN, at a cutoff of 540 eV, with no spin–orbit coupling, zero-point energy or entropy. The periodic cell has 116 sites and one guest for every 0.49 nm² of the interface, 7.5 Å from its images. Its size is fixed, and its second interface, whose atoms are held, is 15.3 Å away across the CoSi2. The learned potential PET-MAD proposed forms at the interface from 61 starts. r²SCAN relaxed 3 of those forms, mostly the likeliest to be lowest. The perfect crystal, in a cell of 96 sites, was searched likewise. Throughout, the perfect crystal included, the guest is an added atom. It may prefer another sort of site, which isn't compared here. A guest beside a vacancy wasn't tried, and a large one may lie lower there. Nor was it tried on the sites of the Si3N4 or inside that, where it may lie lower. Relaxations ran to 0.015 eV/Å, looser than the program's default, on 6 k-points with a Gaussian smearing of 0.25 eV. Each energy is a single point on 42 k-points, at a smearing of 0.15 eV, with a search for lower electronic states, extrapolated to no smearing. In those the program solves a few k-points and interpolates to the rest, which isn't its default, and the search's trials take a coarser mesh. The other cells' meshes are about as dense. The other methods are such single points on r²SCAN's lowest structures, scaled to their own volume of CoSi2: PBEsol (510 eV, lengths × 0.9993) and RPBE (510 eV, lengths × 1.0144). Neighbours are an element's atoms up to 1.25 times as far as its nearest. A segregation energy is a form's energy less that of the guest's lowest form in the perfect crystal, so a negative one means that the interface binds it. Whether the guest would dissolve or precipitate isn't tested.", "known_errors": "In our tests on 6 cases at interfaces, twice the area moved the lowest segregation energy by 0.04 eV on average (8% of the mean size, and at most 0.11 eV), and the change in the work of separation by 0.07 eV on average (8% of the mean size, and at most 0.18 eV). Harder searches on other potentials found a form over 0.05 eV lower, in the bulk or at the interface, in none of 20 random cases, and on the faces in 4 of 20. None of those tests had a compound wire or SiO2. An added guest in a conducting compound has many forms. ", "lab_check": "Too few measurements could be compared to pass or fail our segregation energies at interfaces. Against the only one, a loosely measured enthalpy at Al's interface with Al₂O₃, r²SCAN bound the guest too weakly, by 57% of the measured size.", "clean_interface": {"method": "r²SCAN", "surface_cells_of_wire_and_partner": [4, 1], "angle_between_their_shortest_lattice_vectors_deg": 0.0, "wire_strain_percent": 0, "partner_principal_strains_percent": [-1.2, -1.2], "wire_thickness_A": 15.3, "partner_thickness_A": 11.9, "wire_atoms_in_a_full_layer": 12, "wire_atoms_added_at_the_interface": 0, "wires_outer_layers": [{"atoms": 12, "spacing_from_the_partners_first_layer_A": 2.38}], "pairs_across_the_interface": {"Co-N": {"shortest_A": 2.93}, "Co-Si": {"shortest_A": 2.3, "within_2.84_A": {"pairs_per_nm2": 6.1, "mean_A": 2.3}}, "Si-N": {"shortest_A": 1.77, "within_2.18_A": {"pairs_per_nm2": 8.2, "mean_A": 1.8}}, "Si-Si": {"shortest_A": 2.6, "within_2.66_A": {"pairs_per_nm2": 6.1, "mean_A": 2.6}}}, "a_layer_of_the_wire": "It has 3 planes, over which its values are means. The outermost plane is 1.64 Å from the partner's first layer.", "work_of_separation_J_m2": 3.08, "work_of_parting_one_layer_within_the_wire_J_m2": 3.13, "found_by": "learned potentials' searches over translations and the number of the wire's formula units, with the lowest forms relaxed in r²SCAN. The orientation and termination were chosen, and the interface was kept sharp."}, "doubts": ["Some of these results are doubtful; see the notes after them."], "in_the_perfect_crystal": [{"form": "interstitial", "r²SCAN": {"nearest_site_of_the_clean_cell_A": 1.33, "guest_to_neighbours_A": {"Si": [1.65, 1.65], "Co": [1.98, 1.98]}, "guest_Voronoi_volume_A3": 10.4, "largest_move_of_the_host_A": 0.32, "guest_Bader_charge_e": -1.7}}], "at_the_interface": [{"form": "interstitial, 0.2 Å from the plane", "such_places_per_nm2": 6.13, "r²SCAN": {"nearest_site_of_the_clean_cell_A": 1.45, "guest_to_neighbours_A": {"Si": [1.62, 1.67], "Co": [1.97]}, "guest_Voronoi_volume_A3": 11.5, "largest_move_of_the_host_A": 0.45, "guest_Bader_charge_e": -1.66, "segregation_energy_eV": -2.36}}, {"form": "interstitial, 1.7 Å from the plane", "such_places_per_nm2": 6.13, "r²SCAN": {"nearest_site_of_the_clean_cell_A": 1.32, "guest_to_neighbours_A": {"Si": [1.68, 1.69], "Co": [1.88]}, "guest_Voronoi_volume_A3": 10.5, "largest_move_of_the_host_A": 0.55, "guest_Bader_charge_e": -1.62, "segregation_energy_eV": -0.85}}, {"form": "interstitial, on the plane", "such_places_per_nm2": 6.13, "r²SCAN": {"nearest_site_of_the_clean_cell_A": 1.68, "guest_to_neighbours_A": {"Si": [1.76, 1.76], "Co": [1.9]}, "guest_Voronoi_volume_A3": 11.1, "largest_move_of_the_host_A": 0.34, "guest_Bader_charge_e": -1.57, "segregation_energy_eV": -0.61}}], "lowest_form": {"segregation_energy_eV": {"r²SCAN": -2.36, "PBEsol": -2.15, "RPBE": -2.17}, "agreement": "The methods agree on the sign. In r²SCAN, PBEsol and RPBE the interface binds the guest. They span 0.21 eV, or 9% of the largest."}, "cohesion": {"method": "The cell is parted between its two materials by 13 Å of vacuum, with a dipole correction, and relaxed. The change in the work of separation is the guest's energy on the faces less that in its lowest form at the interface (Rice and Wang's measure), so a positive one strengthens it and a negative one embrittles it. This is ideal brittle parting, with no plasticity, and it matters only as far as the guest gathers there. r²SCAN relaxed 6 of the potential's forms on the faces. The two materials stay joined at the cell's second interface.", "lab_check": "This sort missed its lab check, of the sign of a guest's effect on adhesion. With the guest in the lowest form that counted on either face, r²SCAN (in some cases r²SCAN+rVV10) had the right sign in 12 of 13 cases where it lowers a measured adhesion, and in 6 of 11 where it raises one (3 of 11 before we found values on oxides' faces unsound, and stopped counting them). With the guest kept on the wire's face those were 9 of 13 and 9 of 11. Most of the measurements are loose, and a bare face can be far more reactive than a real one.", "doubts": ["Some of these results are doubtful; see the notes after them."], "with_the_guest_on_the_face_of_the_wire": {"form": "added, 1.1 Å beyond the outermost plane of the face of CoSi2", "r²SCAN": {"guest_to_neighbours_A": {"Si": [1.61], "Co": [1.93]}, "largest_move_of_the_host_A": 0.18, "guest_Bader_charge_e": -1.39, "change_in_work_function_eV": 0.4, "segregation_energy_eV": -1.55}, "change_in_work_of_separation_eV_per_guest": {"r²SCAN": 0.81, "PBEsol": 0.55, "RPBE": 0.5}, "at_this_coverage": {"r²SCAN": {"J_m2": 0.27, "percent_of_the_clean_work": 8.6}}, "agreement": "The methods agree on the sign. In r²SCAN, PBEsol and RPBE it raises the work of separation of the interface. They span 0.31 eV, or 38% of the largest."}, "with_the_guest_on_the_face_of_the_other_material": {"form": "added, 0.5 Å beyond the outermost plane of the face of Si3N4", "r²SCAN": {"guest_to_neighbours_A": {"N": [1.47], "Si": [1.77]}, "largest_move_of_the_host_A": 0.42, "guest_Bader_charge_e": -0.91, "change_in_work_function_eV": 0.13, "segregation_energy_eV": -0.05}, "change_in_work_of_separation_eV_per_guest": {"r²SCAN": 2.31, "PBEsol": 1.75, "RPBE": 1.97}, "at_this_coverage": {"r²SCAN": {"J_m2": 0.76, "percent_of_the_clean_work": 24.6}}, "agreement": "The methods agree on the sign. In r²SCAN, PBEsol and RPBE it raises the work of this parting, which isn't the easiest. They span 0.56 eV, or 24% of the largest."}, "notes_on_the_results": {"doubts": ["So its faces are metastable, and the value of a guest that disturbs them is unsure by up to about 0.8 eV.", "The bare Si3N4 is rough and soft. "]}}, "structure": {"about": "The lowest form at the interface, relaxed in r²SCAN, in Å, from the guest outwards. The interface is normal to z.", "cell": [[7.517, 0.0, 0.0], [-3.759, 6.51, 0.0], [3.759, -2.17, 27.273]], "atoms": "O 0.00 0.00 0.00; Si 0.96 0.42 1.23; Si -1.51 -0.64 -0.34; Co 0.79 0.66 -1.68; N -2.23 -0.48 1.23; N 1.16 2.10 1.07; N 0.19 -0.11 2.64; N 2.52 -0.31 0.92; Si 0.90 -1.58 -2.22; Si 2.70 -0.31 -0.96; Si 0.96 2.81 -0.58; Si -1.11 1.91 -2.09; Si -1.36 -0.86 2.63; Co -1.09 -2.51 -1.52; N 1.19 -2.81 1.11; Co -3.01 0.94 -1.26; Si 2.76 -2.14 0.96; Si -3.44 0.70 0.99; N -1.15 -2.54 2.56; Si -2.88 -1.31 -2.23; Si 0.92 0.77 -3.86; Co 2.91 -2.50 -1.29; Si 1.20 3.01 2.52; Si 0.40 -3.23 2.55; Si 1.03 0.36 4.05; Si -2.96 3.11 -0.52; N -3.53 1.57 2.51; N -2.16 -0.34 4.06; N 1.19 2.06 3.99; Si -1.02 -2.51 -3.78; Si -2.91 0.81 -3.65; N 2.59 -0.34 3.96; Co 0.89 -1.44 -4.47; Co -1.01 1.83 -4.42; N 1.23 -2.76 3.99; N 3.56 -2.50 2.49; Si 2.76 -2.52 -3.65; Si 2.79 -2.04 3.96; Si -1.02 -0.33 -5.23; Si -3.55 0.67 3.99; Co -2.90 -1.36 -4.45; N 0.21 -0.10 5.49; Si -4.90 1.87 -2.26; Si -1.35 -0.80 5.50; Si 2.75 -0.33 -5.26; Si 0.85 2.96 -5.23; N -1.14 -2.50 5.47; Si 0.43 -3.18 5.46; Si -2.88 2.92 -5.24; N -3.52 1.62 5.44; Co -4.75 1.85 -4.55; Si 0.83 -1.41 -6.77; N 3.60 -2.52 5.43; Si 1.05 0.36 6.92; Si -1.04 1.84 -6.74; N -2.14 -0.31 6.94; N 1.23 2.07 6.92; N 2.62 -0.33 6.89; Si -2.93 -1.41 -6.76; N 1.25 -2.73 6.91; Co -1.05 -0.33 -7.52; Si 2.82 -2.03 6.89; Si -3.53 0.70 6.90; Co 2.71 -0.33 -7.54; Co 0.82 2.93 -7.52; Si 5.00 -3.52 5.45; Si 0.82 0.75 -8.27; N 0.25 -0.08 8.37; Si -1.31 -0.79 8.39; Si -4.80 1.85 -6.81; Co -2.91 2.93 -7.52; Si -1.05 -2.50 -8.28; Si -2.93 0.76 -8.28; N -1.12 -2.49 8.39; Si 0.44 -3.18 8.38; Si 2.72 -2.49 -8.28; N -3.49 1.63 8.36; N 3.61 -2.51 8.35; Si 1.10 0.39 9.79; Si -1.10 -0.32 -9.80; N -2.09 -0.32 9.84; N 1.25 2.10 9.84; N 2.64 -0.32 9.79; Si 2.69 -0.32 -9.82; Si 0.82 2.91 -9.80; N 1.24 -2.73 9.84; Si 5.01 -3.50 8.37; Si 2.80 -2.01 9.79; Si 4.03 0.66 9.79; Co 0.78 0.72 -10.57; Si -2.94 2.96 -9.80; Co -2.99 0.80 -10.57; N 0.31 -0.03 11.23; Co -1.03 4.03 -10.58; Si -1.08 1.85 -11.23; Si -1.28 -0.68 11.35; Si 0.80 -1.46 -11.33; N -1.12 -2.49 11.35; Si -2.92 -1.37 -11.33; Si 0.53 -3.25 11.35; N -3.46 1.56 11.23; N 3.56 -2.48 11.23; Co -4.84 4.02 -10.57; Si -4.90 1.87 -11.33; Si 0.68 0.62 -12.81; Si 4.91 -3.53 11.35; Si 0.66 0.59 12.85; Si -3.09 0.91 -12.81; Si -3.10 0.94 12.85; Si 2.84 -2.49 12.85; Si -0.95 4.03 -12.81; Co -1.12 1.85 -13.49; Co -1.38 -0.30 13.61; Co 0.91 -3.35 13.61; Si -4.88 4.02 -12.91; Co 4.64 -3.81 13.61; Si 6.40 -2.49 13.21"}, "notes_on_the_results": {"doubts": ["This cell is only 7.5 Å wide, so its energies depend on the coverage. "]}, "run_times": ["relaxations with the learned potential PET-MAD, which propose the guest's sites, 4 runs (96 to 116 atoms): 169 to 446 s each on 16 vCPUs (AMD EPYC).", "r²SCAN relaxation, 20 runs (96 to 117 atoms): 111 to 628 s each on 8 vCPUs (AMD EPYC, Intel Xeon).", "r²SCAN single point, with a search for lower electronic states, in the DFT code, 6 runs (96 to 117 atoms): 536 to 1,312 s each on 8 vCPUs (AMD EPYC, Intel Xeon).", "PBEsol stresses of the perfect crystal, for its lattice, in the DFT code (3 atoms): 6 s on 16 vCPUs (AMD EPYC).", "PBEsol single point, with a search for lower electronic states, in the DFT code, 4 runs (96 to 117 atoms): 272 to 570 s each on 8 vCPUs (AMD EPYC).", "RPBE stresses of the perfect crystal, for its lattice, in the DFT code (3 atoms): 6 s on 16 vCPUs (AMD EPYC).", "RPBE single point, with a search for lower electronic states, in the DFT code, 4 runs (96 to 117 atoms): 237 to 852 s each on 8 vCPUs (AMD EPYC, Intel Xeon).", "r²SCAN single point, with a search for lower electronic states, in the DFT code (116 atoms): 795 s on 16 vCPUs (AMD EPYC).", "r²SCAN single point, with a search for lower electronic states, in the DFT code (117 atoms): 39 s on one H200.", "r²SCAN single point, with a search for lower electronic states, in the DFT code (117 atoms): 42 s on one H100.", "PBEsol single point, with a search for lower electronic states, in the DFT code, 2 runs (116 to 117 atoms): 20 to 21 s each on one H200.", "RPBE single point, with a search for lower electronic states, in the DFT code, 2 runs (116 to 117 atoms): 22 to 29 s each on one H200.", "PBEsol single point, with a search for lower electronic states, in the DFT code (117 atoms): 39 s on one H100.", "RPBE single point, with a search for lower electronic states, in the DFT code (117 atoms): 24 s on one H100."]}